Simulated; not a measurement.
{"formula": "Ni4Pt5", "space_group": "I4/mmm", "property": "orbital make-up of the electronic states", "method": {"name": "r²SCAN, with Löwdin's projections of the states", "program": "our DFT code", "known_error": "In our tests on 61 crystals, our DFT code and VASP agreed within 0.05 eV on a centre and 1 point on a share nine times in ten, but another choice of orbitals often changes a share by 10 to 60% of itself, and typically moves a centre by 0.1 eV, or by 0.3 for an early metal's d and 0.7 for a metal's p."}, "notes": ["Our DFT code projects the states on free atoms' orbitals, made orthogonal by Löwdin's method, and our own script averages over energy, so counts and shares are approximate.", "A shell's centre is the mean energy of the middle 80% of its filled states, over all its element's atoms, and its marks are the means around their 10% and 90% points. Its count includes its share of the bonds, so a formally empty shell has one too.", "Energies are from the Fermi level, and states are counted down to −12 eV. A shell may have gaps between its marks, so its centre is a mean and needn't be a level. Weight in a distant band can pull a mark far out, and the centre too.", "Densities of states are of both spins, and are converged to about 5%, except beside narrow peaks and in dips. Those at the Fermi level are averaged over about 0.1 eV, so beside a steep edge they take in its tail.", "The rest of the states lies in shells that aren't named, such as most elements' outer s, or in no orbital, as between the atoms. Most metals' empty p shells aren't projected on, so their neighbours' counts and shares take in part of that weight.", "These states are calculated without spin–orbit coupling, which would split Pt 5d.", "The remaining notes are on the crystal's structure and ground state.", "r²SCAN can give a metal moments that are too large, or that the real one lacks, and can choose the wrong order."], "values": {"filled_shells": {"Ni 3d": {"electrons_per_atom": 8.7, "centre_eV": -2.32, "lower_mark_eV": -4.4, "upper_mark_eV": -0.8}, "Pt 5d": {"electrons_per_atom": 9.0, "centre_eV": -3.57, "lower_mark_eV": -6.1, "upper_mark_eV": -0.8}}, "states_at_the_fermi_level_per_eV_per_atom": 0.67, "mean_states_per_eV_per_atom_in_ranges_from_the_fermi_level": {"−1.5 to 0 eV": 1.45, "−0.3 to 0 eV": 0.77, "0 to 0.3 eV": 0.81, "0 to 1.5 eV": 0.63}, "shares_at_the_fermi_level_percent": {"Ni 3d": 46, "Pt 5d": 41, "the rest": 14}, "states_at_the_fermi_level_per_eV_per_atom_of_its_element": {"Ni 3d": 0.68, "Pt 5d": 0.49}}, "structure": {"cell": {"a": 7.958, "c": 3.851}, "sites": [["Ni", "8i", 0.344, 0, 0], ["Pt", "2a", 0, 0, 0], ["Pt", "8h", 0.3288, 0.3288, 0]], "relaxed_in": "r²SCAN", "starting_structure": "a calculated one from the Alexandria database"}, "ground_state": {"method": "r²SCAN", "program": "our DFT code", "energy_above_hull_meV_per_atom": 52, "magnetic_order": "ferromagnetic"}, "notes_on_the_results": {"notes": ["Within 1.5 eV of the Fermi level the density of states, per eV and atom and averaged over about 0.1 eV, is highest (1.96) at −1.25 eV. Within 1.5 eV of the Fermi level it is lowest (0.22) at the upper end of that range.", "The remaining notes are on the crystal's structure and ground state.", "Another structure of this formula, one from Alexandria in space group C2/m, lies 12 meV per atom below the crystal."]}, "run_times": {"this_property": ["Our DFT code, r²SCAN single point with density of states (9 atoms, 10×10×10 k-mesh, 19×19×19 k-mesh for the density of states, spin-polarised): 5.4 min on 16 vCPUs (AMD EPYC)."]}}